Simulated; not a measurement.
{"formula": "Y5Fe2Zn", "space_group": "I4/mcm", "property": "magnetic ground state among collinear orders", "method": {"name": "r²SCAN", "program": "dft", "known_error": "On metals of V to Ni other than oxides and halides in our tests, it told rightly whether a magnet has a net moment or is an antiferromagnet in 82 of 96, made strong magnets' net moments 14% too large on average, and gave moments to 13 of 22 that have no magnetic order. Its competing phases and elements may have used any of our builds. Put on one zero, their energies agreed within 0.13 meV per atom in nine of ten, but about one magnetic run in fifty ended in another state."}, "notes": ["The moments are spins alone, and a site's is that within a sphere whose radius is about 0.4 of its atom's shortest bond.", "A label such as Y2 counts that element's sites, in the structure's order.", "r²SCAN puts the magnetic metals Cr, Fe and Co too low in energy beside many of their compounds, so one that has been made can seem unstable, most of all where that element is among its competing phases.", "Plain r²SCAN's moments in the antiferromagnetic metals that we tested were about right where the measured ones are large, but 1 to 2 μB too high where those are about 2 μB or less. Plain r²SCAN also gives moments, small or large, to many metals that have no magnetic order."], "caution": "Some of these results are doubtful; see the notes after them.", "structure": {"cell": {"a": 7.406, "c": 14.617}, "sites": [["Y", "4c", 0, 0, 0], ["Y", "16l", 0.176, 0.676, 0.1421], ["Fe", "8h", 0.3911, 0.8911, 0], ["Zn", "4a", 0, 0, 0.25]], "relaxed_in": "r²SCAN", "starting_structure": "a calculated one from the Alexandria database"}, "values": {"magnetic_order": "antiferromagnetic", "kind_of_order_is_decided_in_this_method": true, "net_moment_μB_per_formula_unit": 0.0, "site_moments_μB": {"Y2": [0.24, -0.24, 0.07, -0.07], "Fe": [2.55, -2.55, 2.45, -2.45]}, "list_of_orders": [{"order": "the ground state's order (spins opposed in none of the Fe–Fe pairs at 2.26 Å, half at 4.23 Å and all at 7.56 Å)", "energy_meV_per_magnetic_atom": -15.3}, {"order": "spins opposed in none of the Fe–Fe pairs at 2.26 Å, half at 4.23 Å and none at 7.56 Å", "energy_meV_per_magnetic_atom": -5.6}, {"order": "spins opposed in none of the Fe–Fe pairs at 2.26 Å, none at 4.23 Å and all at 7.56 Å", "energy_meV_per_magnetic_atom": -2.4}, {"order": "parallel spins", "energy_meV_per_magnetic_atom": 0}, {"order": "spins opposed in all of the Fe–Fe pairs at 2.26 Å, half at 4.23 Å and half at 7.56 Å", "energy_meV_per_magnetic_atom": 163}]}, "ground_state": {"method": "r²SCAN", "program": "dft", "energy_above_hull_meV_per_atom": 91}, "notes_on_the_results": {"notes": ["By their coarse meshes of k-points, the list's energies can be several meV off.", "Spins are parallel out to 2.28 Å, and opposed in half of the Fe–Fe pairs at 4.25 Å and in all at 6.01 Å. The spins form alternating (110) layers, 1.1 to 3.0 Å apart.", "This is the lowest state found from ten collinear starts. The list's distances and energies, per Fe, are from rougher runs with fewer k-points, on the structure relaxed from parallel spins. With the two compared states relaxed and with the full k-points, this state lies 23 meV per Fe below parallel spins. The list leaves out further states, from +78 up.", "In its magnetic order, a distortion strains the crystal by up to 1.0% and shifts atoms by up to 0.01 Å, which is averaged out in the structure that is given."]}}